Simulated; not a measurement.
{"formula": "Rb2HgO2", "space_group": "I4/mmm", "property": "Seebeck coefficient against doping and temperature", "of": {"carriers": "electrons"}, "method": {"name": "Boltzmann equation at a constant relaxation time, on HSE06's bands with spin–orbit coupling, as our own script fitted them to its levels and r²SCAN's", "program": "The DFT code and BoltzTraP2 26.3.1", "known_error": "In our only tests with gaps over 1 eV in r²SCAN, on three oxides and TiCoSb, whose gaps reach 2.2 eV, it fell short of all 14 measured coefficients, typically by a third."}, "notes": ["BoltzTraP2 interpolated the bands from 205 k-points that symmetry leaves distinct, and misses further points near the edges by about 1 meV.", "Each mass is that of one parabolic band with as many electrons and the same conductivity or Seebeck coefficient.", "The values without an axis are for grains of all orientations side by side.", "While one sign of carrier conducts, the coefficient depends on how the relaxation time changes with energy, and not on its length. The second set of values has scattering in proportion to the density of states, which in doped crystals missed measurements by more, nearly always falling short, and sometimes had the wrong sign.", "Doping only moves the Fermi level in the static crystal's bands, which is crude at 10²¹ per cm³. Phonon drag and polarons are left out, and whether the crystal can be so doped or so heated isn't calculated.", "The remaining notes are on the crystal's structure and ground state.", "The gap in r²SCAN is typically 20 to 30% too narrow, by our tests."], "caution": "Some of these results are doubtful; see the notes after them.", "structure": {"cell": {"a": 4.135, "c": 14.246}, "sites": [["Rb", "4e", 0, 0, 0.3328], ["Hg", "2a", 0, 0, 0], ["O", "4e", 0, 0, 0.1381]], "relaxed_in": "r²SCAN", "starting_structure": "a measured one from the Crystallography Open Database"}, "values": {"net_doping_per_cm3": [1e+18, 1e+19, 1e+20, 1e+21], "seebeck_coefficient_microvolt_per_K": {"300 K": [-630, -432, -239, -72], "600 K": [-708, -509, -312, -127], "900 K": [-752, -553, -355, -165]}, "seebeck_coefficient_with_scattering_by_density_of_states_microvolt_per_K": {"300 K": [-583, -386, -200, -60], "600 K": [-675, -477, -282, -101], "900 K": [-719, -521, -323, -134]}, "seebeck_coefficient_by_axis_microvolt_per_K": {"a": {"300 K": [-635, -437, -243, -72], "600 K": [-707, -509, -311, -121], "900 K": [-744, -546, -348, -153]}, "c": {"300 K": [-600, -402, -209, -73], "600 K": [-711, -513, -320, -170], "900 K": [-797, -599, -404, -229]}}, "conductivity_over_relaxation_time_1e18_per_ohm_m_s": {"300 K": [0.026, 0.26, 2.6, 24], "600 K": [0.024, 0.24, 2.4, 23], "900 K": [0.023, 0.23, 2.3, 22]}, "conductivity_over_relaxation_time_by_axis_1e18_per_ohm_m_s": {"a": {"300 K": [0.034, 0.34, 3.4, 32], "600 K": [0.032, 0.32, 3.2, 30], "900 K": [0.03, 0.3, 2.9, 28]}, "c": {"300 K": [0.011, 0.11, 1.1, 7.1], "600 K": [0.0091, 0.091, 0.89, 8.4], "900 K": [0.0096, 0.096, 0.96, 10]}}, "fermi_level_above_the_conduction_band_bottom_eV": {"300 K": [-0.12, -0.06, 0.0, 0.12], "600 K": [-0.31, -0.19, -0.06, 0.1], "900 K": [-0.5, -0.32, -0.14, 0.08]}, "conductivity_mass_in_electron_masses": {"300 K": [1.1, 1.1, 1.1, 1.2], "600 K": [1.2, 1.2, 1.2, 1.2], "900 K": [1.2, 1.2, 1.2, 1.3]}, "seebeck_mass_in_electron_masses": {"300 K": [2.9, 2.9, 2.9, 2.5], "600 K": [2.6, 2.6, 2.6, 2.4], "900 K": [2.5, 2.5, 2.4, 2.3]}, "highest_power_factor_over_relaxation_time_1e10_W_per_m_K2_s": {"300 K": 18, "600 K": 38, "900 K": 59}, "doping_at_that_power_factor_per_cm3": {"300 K": 3e+20, "600 K": 6e+20, "900 K": 1e+21}, "seebeck_coefficient_at_that_power_factor_microvolt_per_K": {"300 K": -152, "600 K": -161, "900 K": -165}, "gap_of_these_bands_eV": 3.45}, "ground_state": {"method": "r²SCAN", "program": "dft", "energy_above_hull_meV_per_atom": 0, "magnetic_order": "none"}, "notes_on_the_results": {"notes": ["The bands are r²SCAN's, corrected by a fit to HSE06's own levels at 53 k-points. Near the edges the fit misses a point that is left out of it by about 2 meV, on average.", "The bands have a gap of 3.45 eV, against a gap of 2.51 eV in r²SCAN with spin–orbit coupling.", "Within 0.3 eV of their bottom, the conduction bands have minima at a point near k = (0.47, 0, 0.01) (4 valleys) and at Γ (one valley, 0.18 eV higher). Here k is in the reciprocal axes of the conventional cell. Valleys with a barrier of under 15 meV between them count as one.", "The highest power factor is sought among the dopings of 10¹⁷ to 10²¹ per cm³ that give the coefficient the carriers' own sign, and leave the Fermi level within 0.5 eV of the gap. At 900 K it is still rising at one of those limits."]}, "run_times": {"this_property": ["r²SCAN+SOC single point with band energies, 5 runs (5 atoms, 72 k-points): from 6 s (bands at 18 k-points) to 12 s (bands at 37 k-points) on 4 vCPUs, summing to 47 s.", "r²SCAN+SOC single point with band energies (5 atoms, 72 k-points, bands at 137 k-points): 18 s on 16 vCPUs (Intel Xeon).", "Gaussian-process model of a hybrid's correction to the bands, 3 runs: 1 s each on 4 vCPUs (AMD EPYC), summing to 3 s.", "HSE06+SOC single point with band energies, 2 runs (5 atoms, 75 k-points, light settings): 34 s (bands at 23 k-points) and 59 s (bands at 18 k-points) on 16 vCPUs.", "BoltzTraP2, band interpolation and Boltzmann transport (5 atoms, 6 bands, 205 irreducible k-points): 5 s on 4 vCPUs (AMD EPYC).", "BoltzTraP2, band interpolation and search for valleys (5 atoms, 6 bands, 205 irreducible k-points): 3 s on 4 vCPUs (AMD EPYC).", "Together these used 33 vCPU-minutes."]}}